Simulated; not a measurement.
{"formula": "Sc8O2N", "space_group": "P-3m1", "property": "Bader charges", "method": {"name": "r²SCAN, with Bader's analysis of the density", "program": "our DFT code", "known_error": "In our tests on over 100 crystals, our DFT code's and VASP's mean charges of an element differed by 0.01 e in the median, and by about 0.3 e at most, in perchlorates, where our DFT code's match a calculation with all the electrons."}, "notes": ["Sites are numbered by element in the order of the structure's list, and are given only where an element's atoms differ by 0.05 e or more.", "A Bader charge is not an oxidation state: in a salt it's usually smaller, and in an alloy it also counts how the atoms share the space.", "Our own script averages the atoms' charges, and gives any maximum of the density on a bond between two like atoms of a non-metal or metalloid to those atoms."], "caution": "Some of these results are doubtful; see the notes after them.", "structure": {"cell": {"a": 6.661, "c": 5.47}, "sites": [["Sc", "2d", "1/3", "2/3", 0.2941], ["Sc", "6i", 0.1618, 0.8382, 0.7746], ["O", "2d", "1/3", "2/3", 0.6689], ["N", "1a", 0, 0, 0]], "relaxed_in": "r²SCAN", "starting_structure": "a calculated one from the Alexandria database"}, "values": {"mean_charges_e": null}, "ground_state": {"method": "r²SCAN", "program": "our DFT code", "energy_above_hull_meV_per_atom": 109, "magnetic_order": "antiferromagnetic", "kind_of_order_is_decided_in_this_method": false}, "notes_on_the_results": {"notes": ["A run for this analysis departs from the ground state's: a moment differs by 0.16 μB. So one of the two isn't converged, or they are in different states. For that reason its figures, which follow, don't count as the crystal's values.", "Bader charges, in e, as each element's mean: Sc +0.65, O −1.52 and N −2.12.", "Where an element's atoms differ, their charges by site are: Sc1 −0.12 and Sc2 +0.90.", "The atoms' regions have mean volumes, in Å³, of: Sc 20.8, O 14.2 and N 15.6.", "The remaining notes are on the crystal's structure and ground state.", "The magnetic order is undecided, since the lowest states are too close to rank with confidence. Only some starts reach its moments, and DFT often gives such a metal moments that the real one lacks, so this one's may not be real."]}, "run_times": {"this_property": ["Our DFT code, r²SCAN single point with Bader charges, 2 runs (22 atoms, 288 k-points, spin-polarised): 82 s to 1.7 min each on 16 vCPUs (AMD EPYC)."]}}